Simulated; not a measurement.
{"formula": "MgSc2S4", "space_group": "Fd-3m", "property": "band gap under pressure", "method": {"name": "r²SCAN, from cells of slightly less and more volume with the shape and atoms relaxed, at 0 K", "program": "dft", "known_error": "In our tests of r²SCAN on nine mostly stiff crystals without moments, the gap's dE/d ln V was on average 1.0 eV from the measured one and its dE/dP 7 meV per GPa, though a soft crystal's error per GPa can be many times that."}, "notes": ["The remaining notes are on the crystal's structure and ground state.", "The gap in r²SCAN is typically 20 to 30% too narrow, by our tests."], "values": {"gap_slope_with_pressure_meV_per_GPa": -15.6, "gap_slope_with_log_volume_eV": 1.18, "least_direct_gap_slope_with_log_volume_eV": 1.18, "hydrostatic_bulk_modulus_GPa": 75.7}, "structure": {"origin_choice": 2, "cell": {"a": 10.663}, "sites": [["Mg", "8a", 0.125, 0.125, 0.125], ["Sc", "16d", 0.5, 0.5, 0.5], ["S", "32e", 0.2577, 0.2577, 0.2577]], "relaxed_in": "r²SCAN", "starting_structure": "a measured one from the Crystallography Open Database"}, "ground_state": {"method": "r²SCAN", "program": "dft", "energy_above_hull_meV_per_atom": 0, "band_gap_eV": 1.99, "magnetic_order": "none"}, "notes_on_the_results": {"notes": ["With 2% less and more volume (steps of 0.02 in ln V), and the shape and atoms relaxed, the pressure changes by +1.57 and −1.46 GPa, which is a bulk modulus of 75.7 GPa.", "The r²SCAN gap changes by −25 meV when squeezed and by +22 meV when stretched, so dE/d ln V is 1.18 eV and dE/dP is −15.6 meV per GPa.", "The gap stays direct, so the least direct gap has nearly the same slope."]}, "run_times": {"this_property": ["r²SCAN relaxation in a fixed cell, 3 runs (14 atoms, 5×5×5 k-mesh): from 7 s (1 step) to 35 s (3 steps) on 4 vCPUs (AMD EPYC), summing to 76 s.", "r²SCAN single point with band energies, 3 runs (14 atoms, 3×3×3 k-mesh, bands at 8 k-points): 3 to 10 s each on 4 vCPUs (AMD EPYC), summing to 16 s.", "Together these used 6.1 vCPU-minutes."]}}